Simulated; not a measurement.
{"formula": "TlNbV2O8", "space_group": "Pnma", "property": "refractive index and optical absorption", "method": {"name": "r²SCAN by independent particles, moved to HSE06's gap, without excitons, local fields, phonons or spin–orbit coupling", "program": "dft", "known_error": "In our tests on 54 crystals with direct gaps over 1.2 eV, it missed the refractive index measured below the gap by 3% on average, while Abbe numbers were about a quarter too high, and absorption near the edge was often only half the measured."}, "notes": ["If p, d or f levels of Tl form a band edge, spin–orbit coupling mixes them, which can brighten a weak or forbidden transition, though not one that parity forbids.", "The onsets share the error of HSE06's gap. In our tests on 25 oxides of early transition metals to which it gave 2 to 4 eV, HSE06 missed the measured gap, mostly an edge of absorption, by 0.4 eV on average, and was usually too wide.", "Coordinates of k are in the reciprocal axes of the conventional cell.", "The remaining notes are on the crystal's structure and ground state.", "In our tests on thirteen oxides of pentavalent V, the gap in r²SCAN was from 13% narrower than the measured one to 30% wider, and more often wider."], "structure": {"cell": {"a": 15.041, "b": 5.603, "c": 8.815}, "sites": [["Tl", "4c", 0.1185, 0.25, 0.069], ["Nb", "4c", 0.3763, 0.25, 0.1752], ["V", "4c", 0.2153, 0.25, 0.48], ["V", "4c", 0.476, 0.25, 0.793], ["O", "4c", 0.1316, 0.25, 0.3655], ["O", "4c", 0.3119, 0.25, 0.3677], ["O", "4c", 0.3946, 0.25, 0.6731], ["O", "4c", 0.4371, 0.25, 0.9765], ["O", "8d", 0.0427, -0.0001, 0.7455], ["O", "8d", 0.2083, 0.5066, 0.5915]], "relaxed_in": "r²SCAN", "starting_structure": "a calculated one from the Materials Project"}, "values": {"refractive_index_at_long_wavelengths": 2.18, "electronic_permittivity": 4.75, "refractive_index_at_589_nm": 2.28, "refractive_index_at_589_nm_by_polarisation": {"along a": 2.27, "along b": 2.26, "along c": 2.3}, "birefringence_at_long_wavelengths": 0.04, "birefringence_at_589_nm": 0.036, "abbe_number": 16, "onset_of_direct_absorption_at_1_per_μm_eV": 3.76, "onset_above_band_gap_eV": 0.1, "onset_of_direct_absorption_at_10_per_μm_eV": 4.09, "direct_absorption_at_589_nm_per_μm": 0, "efficiency_of_an_ideal_solar_cell_0.5_μm_thick_by_direct_absorption_percent": 0.4}, "ground_state": {"method": "r²SCAN", "program": "dft", "energy_above_hull_meV_per_atom": 0, "magnetic_order": "none"}, "notes_on_the_results": {"notes": ["Every transition is moved up by 0.82 eV, which makes the least direct gap 3.70 eV, as in HSE06. The band gap in HSE06 is 3.66 eV, and without phonons nothing is absorbed between the two.", "The transition across r²SCAN's least direct gap, at a point near k = (0, 0.26, 0), is weak: its Kane energy 2|p|²/m is 0.02 eV, as a mean over polarisations (0.00 along a, 0.05 along b and 0.00 along c). That is summed over the 2 transitions within about 0.03 eV of the lowest. The first transition at that point whose mean Kane energy is 1 eV or more lies 0.96 eV higher.", "The polarisations' onsets lie close together: their spread, from where one reaches 1 per μm to where all do, is 0.07 eV.", "Up to 11 eV, the mean ε₂, smoothed by 0.1 eV, has peaks of 7.4 at 5.2 eV, 5.0 at 7.4 eV and 6.1 at 8.6 eV."]}, "run_times": {"this_property": ["HSE06 single point with band energies (48 atoms, 18 k-points, bands at 8 k-points): 2.0 min on 32 vCPUs (Intel Xeon).", "r²SCAN single point with independent-particle optics (48 atoms, 30 k-points, 413 bands, k·p interpolation between the k-points): 99 s on 16 vCPUs (AMD EPYC).", "r²SCAN single point with independent-particle optics (48 atoms, 30 k-points, 1 k-point for the optics, 138 empty bands): 73 s on 16 vCPUs (Intel Xeon).", "Together these used 1.8 vCPU-hours."]}}